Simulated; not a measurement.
{"formula": "TiNbC", "space_group": "P3m1", "property": "electric field gradients and quadrupole couplings", "method": {"name": "r²SCAN", "program": "dft", "known_error": "In our tests on 74 crystals, none a known magnet or with a U, 83 quadrupole couplings lay typically 10% from the measured ones, but small ones can be far off, and in four salts with nearly degenerate d orbitals Fe's Mössbauer splittings were mostly 1.6 to 3 times too large."}, "notes": ["The gradients are for atoms at rest. Vzz is the tensor's principal value of largest size. A coupling is the size of eQVzz/h, for the isotope's tabulated quadrupole moment Q (Stone, IAEA, INDC(NDS)-0833, 2021).", "The gradients are those of the magnetic state, whose order, uneven filling of the orbitals or slight distortion can give a site a gradient or an asymmetry that the structure's symmetry forbids. Where it makes a site's atoms differ, the largest is given. An NQR line leaves out the hyperfine field of that order, which would split it."], "caution": "Some of these results are doubtful; see the notes after them.", "values": {"sites": {"Ti": {"Vzz_1e21_V_per_m2": -0.97, "asymmetry": 0.0, "isotope": "49Ti", "quadrupole_coupling_size_MHz": 5.82, "highest_NQR_line_MHz": 1.25}, "Nb": {"Vzz_1e21_V_per_m2": 2.16, "asymmetry": 0.0, "Vzz_axis": "along c", "isotope": "93Nb", "quadrupole_coupling_size_MHz": 16.7, "highest_NQR_line_MHz": 2.78}, "C": {"Vzz_1e21_V_per_m2": 0.06, "asymmetry": 0.0}}}, "structure": {"cell": {"a": 3.086, "c": 4.945}, "sites": [["Ti", "1a", 0, 0, 0], ["Nb", "1b", "1/3", "2/3", 0.4928], ["C", "1c", "2/3", "1/3", 0.2359]], "relaxed_in": "r²SCAN", "starting_structure": "a calculated one from the Alexandria database"}, "ground_state": {"method": "r²SCAN", "program": "dft", "energy_above_hull_meV_per_atom": 69, "magnetic_order": "ferromagnetic"}, "notes_on_the_results": {"notes": ["By Löwdin's projections, Nb's d orbitals hold 4.13 electrons, and dxy + dx²−y² − (dxz + dyz)/2 − dz² is −0.01, with z along the axis of Vzz. These counts move charge from anions to cations, so they compare only between sites with like neighbours, and to about 0.03 electron. A positive imbalance makes Vzz more positive, but uneven p orbitals, which aren't counted, often outweigh it.", "At Ti and C, a coarser mesh of k-points may change the gradient by up to a quarter, or by 0.04 × 10²¹ V/m² where it is small.", "The remaining notes are on the crystal's structure and ground state.", "DFT often gives a metal weak moments that the real one lacks, so this one's may not be real."]}, "run_times": {"this_property": ["r²SCAN single point with electric field gradients, 2 runs (3 atoms, spin-polarised): 23 s (11,475 k-points) and 65 s (29,808 k-points) on 16 vCPUs (AMD EPYC).", "r²SCAN single point (3 atoms, 6,561 k-points, spin-polarised): 73 s on 4 vCPUs (AMD EPYC).", "Together these used 28 vCPU-minutes."]}}